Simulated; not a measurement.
{"formula": "SiS2", "space_group": "I-42d", "property": "point defect", "of": {"defect": "Cl on S's site"}, "method": {"name": "r²SCAN supercell at one k-point, searched from several starting structures in PBEsol, corrected for its size, and set against HSE06's band edges", "program": "VASP 6.6.1, with our DFT code for the band edges and the permittivity, and pydefect 0.10.1 for the correction", "known_error": "Twenty donors' levels were 0.15 eV from measured ones on average, but the seven deeper than 0.1 eV were 0.4 off and the worst 1.4; formation energies were 0.5 eV off for Schottky and Frenkel pairs, nearly all in halides, and a like calculation of neutral oxygen vacancies was 0.8 eV off."}, "notes": ["Charges from +1 to −1 were calculated, in a supercell of 48 atoms whose images lie 11.1 Å apart. There, at one mean-value k-point, away from Γ, VASP relaxed ten defect structures with PBEsol, and then, with r²SCAN, the best at each charge that the defect held. A relaxation stops, often at its first step in the second functional, once it is predicted to gain under 4 meV more in the first or 8 meV in the second, and that gain is counted. One that runs out of steps may have up to 50 meV left. The size correction (after Kumagai and Oba) uses a static permittivity of 6.7 to 7.7 by axis.", "The remaining notes are on the crystal's structure and ground state.", "The measured crystal that matches it was made under high pressure, and may be only metastable at normal pressure.", "A real form can lie above another if it is made at high pressure or temperature. DFT can also misrank two forms, as r²SCAN puts rutile above anatase, and hcp Co above bcc.", "The gap in r²SCAN is typically 20 to 30% too narrow, by our tests."], "caution": "Some of these results are doubtful; see the notes after them.", "structure": {"cell": {"a": 5.553, "c": 8.7}, "sites": [["Si", "4a", 0, 0, 0], ["S", "8d", 0.2177, 0.25, 0.125]], "relaxed_in": "r²SCAN", "starting_structure": "a measured one from the Crystallography Open Database"}, "values": {"host_band_gap_eV": 4.2, "stable_charges": [1, 0, -1], "transition_levels": [{"charges": "+1/0", "above_valence_band_eV": 2.65, "below_conduction_band_eV": 1.56}, {"charges": "0/-1", "above_valence_band_eV": 3.1, "below_conduction_band_eV": 1.1}], "formation_energy_with_fermi_level_at_valence_band_top_eV": {"+1": -0.77, "0": 1.88, "-1": 4.98}, "formation_energy_with_fermi_level_in_mid_gap_eV": 1.33, "growth_for_these_energies": {"favours_the_defect": "most", "chemical_potentials_from_elements_at_0_K_eV": {"Cl": -1.85, "S": -1.11}, "in_equilibrium_with": ["elemental Si", "solid Si₂S₃Cl₂ from OQMD"]}, "unpaired_electrons": {"+1": 0, "0": 1, "-1": 0}, "capture_of_a_carrier": {"charge_before": 0, "captures": "hole", "zero_phonon_line_eV": 2.65, "relaxation_energy_eV": 1.1, "mean_phonon_energy_meV": 30, "huang_rhys_factor": 36.9, "classical_barrier_to_nonradiative_capture_eV": 0.55, "emission_peak_if_radiative_eV": 1.55, "emission_width_at_300_K_eV": 0.59}}, "ground_state": {"method": "r²SCAN", "program": "our DFT code", "energy_above_hull_meV_per_atom": 22, "magnetic_order": "none"}, "notes_on_the_results": {"notes": ["Aligned by the mean electrostatic potential, HSE06's valence-band top lies 0.46 eV below r²SCAN's, and its conduction-band bottom 0.19 eV above r²SCAN's, whose gap is 3.56 eV with the supercell's settings. Unless it is said below, a deep level stays put while those edges move, so its depth changes by that edge's shift.", "At a charge of +1, it has 2 Si at 2.27 Å, where S had 2 Si at 2.14 Å. At a charge of 0, with one unpaired electron and 50% of the atoms' spin on one Si, it has 1 Si at 2.04 Å, where S had 2 Si at 2.14 Å (of which 1 Si is now 3.53 Å away), and one Si atom has moved 1.3 Å away from the defect's site. At a charge of −1, it has 1 Si at 2.03 Å, where S had 2 Si at 2.14 Å (of which 1 Si is now 3.79 Å away), and lies 0.3 Å off the site, and one Si atom has moved 1.6 Å away from the defect's site.", "At a charge of 0 the defect can capture a hole from the valence-band top, which frees 2.65 eV. The atoms then move, by 6.7 amu^½ Å in mass-weighted distance, and give 1.10 eV to phonons, so the emission peaks at 1.55 eV. Of that relaxation, 0.03 eV is the correction for the cell's size, mostly for the ions' polarisation beyond it. The motion and its forces are only those within the cell. By the forces that set off that motion, the phonons' mean energy is 30 meV, and so the Huang–Rhys factor is 37. That makes the band 0.42 eV wide at half its height in the cold, and 0.59 eV at 300 K. The two states' parabolas cross 0.55 eV up, which is the classical barrier to capture without light. Any error in HSE06's gap passes into these energies. Stiff modes rule the phonons' mean energy, so the Huang–Rhys factor is a lower bound. In our tests in GaN, this method's emission peaks were 0.15 to 0.9 eV too low.", "Cl₂ is taken as no richer than at 1000 K and 1 bar, and all else is at 0 K. With the Fermi level less than 0.77 eV above the valence-band top its energy is below zero, so it would form until it had pushed the Fermi level back.", "Only the nearest neighbours are listed, so longer bonds may be left out. HSE06 often makes so wide a gap too narrow, by a few tenths of an eV or, in the widest, by over 2 eV, so levels may lie further from one edge or both than is given, and one just inside the true gap may be missed. The edges' error also passes into the formation energies of charged states, and of those with a shallow or localised carrier.", "The remaining notes are on the crystal's structure and ground state.", "The crystal lies 22 meV per atom above another structure of this formula, one built by analogy with a form of GeS₂, in space group P2_1/c, whose strongest bonds, judged by their lengths, form layers."]}, "run_times": {"this_property": ["Our DFT code, r²SCAN single point (6 atoms, 75 k-points): 5 s on 4 vCPUs (AMD EPYC).", "Our DFT code, HSE06 single point with band energies (6 atoms, 75 k-points, bands at 2 k-points): 17 s on 16 vCPUs (AMD EPYC).", "Our DFT code, r²SCAN single point with band energies (6 atoms, 128 k-points, bands at 4 k-points): 5 s on 4 vCPUs (AMD EPYC).", "Our DFT code, r²SCAN DFPT Γ-point phonons, permittivity and Born charges with their ground state (6 atoms, 75 k-points, further k-points of its own for the field's response): 19 s on 4 vCPUs (AMD EPYC).", "pydefect, finite-size charge corrections, 11 runs: 2 s each on 4 vCPUs (Intel Xeon), summing to 22 s.", "Its runs, timed or not, include those on the perfect crystal, and any on an element, but not those behind its hull of competing phases."]}}